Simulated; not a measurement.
{"formula": "Ba6Pd5O15", "space_group": "C2", "property": "refractive index and optical absorption", "method": {"name": "r²SCAN by independent particles, moved to HSE06's gap, without excitons, local fields, phonons or spin–orbit coupling", "program": "dft", "known_error": "In our tests on 54 crystals with direct gaps over 1.2 eV, it missed the refractive index measured below the gap by 3% on average, while Abbe numbers were about a quarter too high, and absorption near the edge was often only half the measured."}, "notes": ["If this gap lies between the filled and the empty d levels of Pd, excitations within that shell can absorb light far below it.", "The onsets share the error of HSE06's gap. We have no test on such crystals, and in our tests on nine compounds of Pd, Pt or Ir without moments, none an oxide, fluoride or chloride, HSE06 missed the measured gap by 0.3 eV on average, either way.", "Coordinates of k are in the reciprocal axes of the conventional cell.", "The remaining notes are on the crystal's structure and ground state.", "In our tests on compounds of Rh, Ir, Pd, Pt or Au with oxygen or a halogen, the gap in r²SCAN was typically 30 to 50% narrower than HSE06's, which may itself be too wide."], "caution": "The crystal's structure or ground state is in some doubt; see the notes after the results.", "structure": {"cell": {"a": 10.86, "b": 10.07, "c": 7.379, "beta": 96.14}, "sites": [["Ba", "2a", 0, 0, 0], ["Ba", "2b", 0, 0.1735, 0.5], ["Ba", "4c", 0.1676, 0.6678, 0.8385], ["Ba", "4c", 0.1832, 0.5173, 0.3466], ["Pd", "2a", 0, 0.3973, 0], ["Pd", "4c", 0.0958, 0.8396, 0.4033], ["Pd", "4c", 0.2083, 0.3294, 0.7906], ["O", "2b", 0, 0.6873, 0.5], ["O", "4c", 0.0387, 0.4044, 0.7351], ["O", "4c", 0.0759, 0.9127, 0.6521], ["O", "4c", 0.1124, 0.7603, 0.1582], ["O", "4c", 0.143, 0.1575, 0.8528], ["O", "4c", 0.1885, 0.3982, 0.0373], ["O", "4c", 0.1878, 0.9936, 0.3039], ["O", "4c", 0.2332, 0.2674, 0.5305]], "relaxed_in": "r²SCAN", "starting_structure": "a guess, made by putting other elements into another crystal's structure, and relaxing or resizing it with learned potentials"}, "values": {"refractive_index_at_long_wavelengths": 2.3, "electronic_permittivity": 5.3, "refractive_index_at_589_nm": 2.43, "refractive_index_at_589_nm_by_polarisation": {"at 39° from c": 2.32, "along b": 2.34, "at 32° from a": 2.62}, "birefringence_at_long_wavelengths": 0.246, "birefringence_at_589_nm": 0.302, "abbe_number": 12, "onset_of_direct_absorption_at_1_per_μm_eV": 2.83, "onset_above_band_gap_eV": 0.09, "onset_of_direct_absorption_at_10_per_μm_eV": 3.44, "direct_absorption_at_589_nm_per_μm": 0, "efficiency_of_an_ideal_solar_cell_0.5_μm_thick_by_direct_absorption_percent": 6.4}, "ground_state": {"method": "r²SCAN", "program": "dft", "energy_above_hull_meV_per_atom": 2, "magnetic_order": "none"}, "notes_on_the_results": {"notes": ["Every transition is moved up by 1.31 eV, which makes the least direct gap 2.76 eV, as in HSE06. The band gap in HSE06 is 2.73 eV, and without phonons nothing is absorbed between the two.", "The transition across r²SCAN's least direct gap, at a point near k = (0.14, 0, −0.15), is forbidden or nearly so: its Kane energy 2|p|²/m is under 0.01 eV. The first transition at that point whose mean Kane energy is 1 eV or more lies 2.12 eV higher.", "The polarisations' onsets lie close together: their spread, from where one reaches 1 per μm to where all do, is 0.07 eV.", "Up to 10 eV, the mean ε₂, smoothed by 0.1 eV, has a peak of 8.7 at 5.1 eV.", "Sunlight (AM1.5G) offers 3.7 mA/cm² above the band gap of 2.73 eV, of which a film 500 nm thick on a mirror, with no reflection at its front, absorbs 2.9. With only the radiative loss of a perfect absorber with that gap, a film's efficiency would be 6.4%.", "The remaining notes are on the crystal's structure and ground state.", "Learned potentials relaxed some other structures of this formula and put them higher, and DFT didn't calculate them, so one may still be lower."]}, "run_times": {"this_property": ["HSE06 single point with band energies (26 atoms, 50 k-points, bands at 7 k-points): 55 s on 32 vCPUs (AMD EPYC).", "r²SCAN single point with independent-particle optics (26 atoms, 48 k-points, 12-point k-mesh for the optics, 259 bands, k·p interpolation between the k-points): 2.4 min on 4 vCPUs (AMD EPYC).", "r²SCAN single point with independent-particle optics (26 atoms, 48 k-points, 1 k-point for the optics, 90 empty bands): 30 s on 16 vCPUs (AMD EPYC).", "Together these used 47 vCPU-minutes."]}}